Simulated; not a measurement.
{"formula": "C13H20N2O", "space_group": "P-1", "property": "point defect", "of": {"defect": "O vacancy"}, "method": {"name": "HSE06 supercell at one k-point, with the atoms held where r²SCAN+rVV10 left them after a search in PBEsol, and corrected for its size", "program": "VASP 6.6.1, with our DFT code for the band gap and the permittivities, and pydefect 0.10.1 for the correction", "known_error": "Seven anion vacancies' levels were 0.5 eV from measured ones on average."}, "notes": ["Charges from +2 to −2 were calculated, in a supercell of 216 atoms whose images lie 12.5 Å apart. There, at one mean-value k-point, away from Γ, VASP relaxed eleven defect structures with PBEsol, and then, with r²SCAN+rVV10, the best at each charge that the defect held. A relaxation stops, often at its first step in the second functional, once it is predicted to gain under 4 meV more in the first or 8 meV in the second, and that gain is counted. One that runs out of steps may have up to 50 meV left. The size correction (after Kumagai and Oba) uses a static permittivity of 2.9 to 3.1 by axis.", "Only the nearest neighbours are listed, so longer bonds may be left out.", "The remaining notes are on the crystal's structure and ground state.", "In a crystal of molecules, the gap in r²SCAN+rVV10 was typically 35 to 45% narrower than by G₀W₀ in our tests."], "caution": "Some of these results are doubtful; see the notes after them.", "structure": {"cell": {"a": 6.942, "b": 8.027, "c": 10.861, "alpha": 89.12, "beta": 87.48, "gamma": 67.04}, "sites": [["C", "2i", 0.096, 0.2055, 0.2237], ["C", "2i", 0.1454, 0.7056, 0.7964], ["C", "2i", 0.1772, 0.6053, 0.9201], ["C", "2i", 0.1994, 0.2007, 0.4363], ["C", "2i", 0.2024, 0.3397, 0.2365], ["C", "2i", 0.1994, 0.3736, 0.3754], ["C", "2i", 0.2043, 0.8081, 0.2443], ["C", "2i", 0.2061, 0.9217, 0.3525], ["C", "2i", 0.2297, 0.8514, 0.8047], ["C", "2i", 0.2637, 0.5712, 0.6937], ["C", "2i", 0.2653, 0.9331, 0.9078], ["C", "2i", 0.3328, 0.0709, 0.8671], ["C", "2i", 0.3373, 0.0689, 0.7401], ["H", "2i", 0.0769, 0.8745, 0.183], ["H", "2i", 0.0598, 0.4899, 0.4044], ["H", "2i", 0.081, 0.6926, 0.9946], ["H", "2i", 0.0857, 0.2262, 0.514], ["H", "2i", 0.1252, 0.4639, 0.1849], ["H", "2i", 0.137, 0.4872, 0.9151], ["H", "2i", 0.1672, 0.1151, 0.1456], ["H", "2i", 0.1956, 0.6838, 0.2798], ["H", "2i", 0.2147, 0.4575, 0.6941], ["H", "2i", 0.2409, 0.6332, 0.6024], ["H", "2i", 0.2436, 0.8974, 1.0019], ["H", "2i", 0.2648, 0.9062, 0.6132], ["H", "2i", 0.3412, 0.5585, 0.9439], ["H", "2i", 0.3529, 0.7728, 0.1916], ["H", "2i", 0.3347, 0.3999, 0.4019], ["H", "2i", 0.3535, 0.1162, 0.4694], ["H", "2i", 0.3634, 0.2763, 0.1995], ["H", "2i", 0.3757, 0.1585, 0.9245], ["H", "2i", 0.3833, 0.1483, 0.6731], ["H", "2i", 0.4312, 0.5168, 0.7094], ["O", "2i", 0.2689, 0.8473, 0.4526], ["N", "2i", 0.15, 0.1012, 0.3386], ["N", "2i", 0.2755, 0.9356, 0.7035]], "relaxed_in": "r²SCAN+rVV10", "starting_structure": "a measured one from the Crystallography Open Database"}, "values": {"host_band_gap_eV": 5.29, "stable_charges": [1, 0, -1], "transition_levels": [{"charges": "+1/0", "above_valence_band_eV": 0.63, "below_conduction_band_eV": 4.66}, {"charges": "0/-1", "above_valence_band_eV": 3.3, "below_conduction_band_eV": 1.99}]}, "ground_state": {"method": "r²SCAN+rVV10", "program": "our DFT code", "energy_above_hull_meV_per_atom": 108, "magnetic_order": "none"}, "notes_on_the_results": {"notes": ["VASP then ran HSE06 on three of the defect's structures and on the perfect cell, with the atoms held. Those are the states that were stable in r²SCAN or might become so, and the hybrid hasn't tested any other charge. The valence-band top is the perfect cell's highest level, moved by r²SCAN's step from its k-point to the true top, and the gap of 5.3 eV is HSE06's by our DFT code.", "As the Fermi level rises through the gap, the defect's charge goes from +1 to 0, then −1. (+1/0) lies 0.63 eV above the valence-band top and 4.66 eV below the conduction-band bottom. (0/−1) lies 3.30 eV above the valence-band top and 1.99 eV below the conduction-band bottom.", "Counting from the valence-band top, the study from r²SCAN+rVV10's energies, in the same gap, has (+1/0) at 0.26 eV; (0/−1) at 3.18 eV. Not all of that study's levels are settled.", "At a charge of 0, one H atom nearby moves 1.6 Å, into the empty site, and then has 1 C at 1.10 Å. At a charge of −1, with one unpaired electron and 57% of the atoms' spin on one C, one H atom nearby moves 1.7 Å, into the empty site, and then has 1 C at 1.09 Å. At a charge of +1, with one unpaired electron and 66% of the atoms' spin on two C, one H atom nearby moves 1.7 Å, into the empty site, and then has 1 C at 1.10 Å.", "At a charge of +1, HSE06 leaves a force of 0.7 eV/Å, net of any in the perfect cell, on an atom, so that state might gain up to some tenths of an eV by relaxing.", "In the study in r²SCAN, the last hole at a charge of +1 is bound hardly more deeply, if at all, than one that traps itself in the perfect crystal, which gains perhaps 0.20 eV with its self-interaction avoided. So it may belong or pass to the host, and that charge may not be stable. HSE06 often makes so wide a gap too narrow, by a few tenths of an eV or, in the widest, by over 2 eV, so levels may lie further from one edge or both than is given, and one just inside the true gap may be missed.", "The remaining notes are on the crystal's structure and ground state.", "Its volume ends 6% smaller than in the measured structure from which it began. The calculation leaves out thermal and zero-point expansion."]}, "run_times": {"this_property": ["Our DFT code, r²SCAN single point, 2 runs (72 atoms): 5 s (18 k-points) and 18 s (80 k-points) on 16 vCPUs (AMD EPYC).", "Our DFT code, r²SCAN single point with band energies, 4 runs (72 atoms): from 13 s (18 k-points, bands at 46 k-points) to 25 s (48 k-points, bands at 4 k-points) on 16 vCPUs, summing to 68 s.", "Our DFT code, HSE06 single point with band energies (72 atoms, 12 k-points, bands at 2 k-points): 5.1 min on 16 vCPUs (Intel Xeon).", "Our DFT code, r²SCAN DFPT Γ-point phonons, permittivity and Born charges with their ground state (72 atoms, 18 k-points, further k-points of its own for the field's response): 3.5 min on 16 vCPUs (Intel Xeon).", "pydefect, finite-size charge corrections, 16 runs: 2 to 4 s each on 4 vCPUs, summing to 40 s.", "Its runs, timed or not, include those on the perfect crystal, and the semilocal search for the defect's structures."]}}